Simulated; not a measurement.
{"molecule": "ReS2", "what": "How rhenium disulfide ionises, takes up an electron and breaks into ions, in the gas", "formula": "ReS2", "about": "Each species is calculated as one molecule in vacuum, in its lowest form found. Molecules are chosen to fill series, and some have never been made.", "series": ["The ions of MS2, in the gas", "The ions of ReSₙ, in the gas", "Ions by the loss of S from MS2, in the gas", "Ions by the loss of S from ReSₙ, in the gas"], "method": {"program": "PySCF 2.15.1, with density fitting. Our own code converges most of its orbitals, by direct minimisation, moves the atoms, and does some of its sums in a faster order.", "structures": "Relaxed in ωB97X-D3(BJ) and def2-TZVP (def2-SVP on C and H past 12 atoms), with core potentials beyond Kr, and with diffuse s and p functions for an anion. Differences of its forces gave the harmonic vibrations. Hirshfeld's charges and spins rest on spherical, spin-restricted Hartree–Fock atoms in their ground configurations, with fractional fillings.", "search": "A neutral's shapes, conformers and spins were searched with the learned potential OrbMol-v2, and then with DFT. Each ion was relaxed in its likely spins, first in def2-SVP, from the neutral's structure, from forms that the potential proposed and, with up to 8 atoms, from stretched and bent ones. It's the lowest form that any start reached, even if its bonds changed. Other isomers weren't searched for, and may lie lower.", "energies": "Differences of single points on those structures, with all electrons and scalar relativity (X2C), in x2c-TZVPPall with diffuse s, p and d functions (on H, x2c-TZVPall with a diffuse s). Each electronic state is the lowest found in ωB97X-D3(BJ), and the other methods start from it. Open shells are unrestricted, and so is a singlet where that was found to lower it. The main method is ωB97M-V, whose VV10 term is added after convergence, and B2GP-PLYP is a double hybrid. Each species has the spin that is lowest in ωB97M-V, unless all three other functionals put another lower. PBE0, and r²SCAN more so, tend to spread a hole or an extra electron too widely, which makes such ions too stable. An anion counts only if it holds its electron, in ωB97M-V and at its own structure, since the energy of one that doesn't depends on the basis.", "CCSD(T)": "On BHandHLYP's determinant of the same state, in x2c-QZVPPall with diffuse s to f functions (on H, x2c-TZVPPall with diffuse s and p). The empty orbitals are cut to the natural ones with fillings over about 10⁻⁴, and MP2 adds the rest. The valence is correlated, with the outer core of groups 1 to 12 and the filled d shell of groups 13 and 14. It isn't extrapolated to a complete basis.", "shared_terms": "Every method's value includes the same spin–orbit shift, from two-component X2C with Boettger's screening, in a split-valence basis, with 30% exact and 70% non-collinear Slater exchange, whose spin part is scaled where a transition metal's spin would otherwise change. In tests that scaling itself lowered a state by up to 0.14 eV (2% of an ionisation energy), and which states had it isn't recorded. The shift can also miss much of a degenerate level's lowering, which matters most in small radicals of heavy metals. Adiabatic values and thresholds are for 0 K, with the same unscaled zero-point energies. Vertical ones have none. An affinity is positive where the anion lies below the neutral."}, "checks_against_measurements": ["On 24 measured vertical ionisation energies of transition metals' compounds (d⁰ and d¹⁰ halides and oxides, metallocenes and two carbonyls), ωB97M-V is off by a mean of 0.22 eV (2.3%), which passes the limit of 5% that was set beforehand, as do its trends. It had no case like this one, so this counts as unchecked.", "On 23 measured adiabatic ionisation energies of transition metals' compounds (small oxides, carbonyls, Cp compounds and three monofluorides), ωB97M-V is off by a mean of 0.22 eV (2.9%), which passes the limit of 5% that was set beforehand, as do its trends. It had no case like this one, so this counts as unchecked.", "On 36 measured adiabatic electron affinities of transition metals' compounds (mostly oxides and carbonyls, with only two halides), ωB97M-V is off by a mean of 0.20 eV (9.8%), which passes the limit of 12% that was set beforehand, as do its trends. It had no case like this one, so this counts as unchecked.", "On 14 measured vertical detachment energies (two thirds of them of metal halides' closed-shell anions), ωB97M-V is off by a mean of 0.13 eV (2.7%), but that is too few to judge. It gave no value for 1 more. Its mean signed error is -2.0%, and its largest is 0.22 eV. Its differences between related molecules are 17% off, and 5 of the 5 that are clearly not zero have the right sign. The other methods' mean errors are PBE0-D3(BJ) 11.1% on 14, r²SCAN-D4 15.0% on 14, B2GP-PLYP-D3(BJ) 5.4% on 14, CCSD(T) 1.2% on 14.", "On 16 measured thresholds of dissociative ionisation (of halomethanes, three hydrides and three carbonyls), ωB97M-V is off by a mean of 0.25 eV (2.1%), which passes the limit of 3% that was set beforehand, as do its trends. It had no case like this one, so this counts as unchecked.", "Vertical affinities and the other thresholds have no check of their own."], "check_of_the_search": "120 of these molecules, of up to 25 atoms, were drawn at random and calculated again from other starts, with twice the search. Of 63 main-group ones, 59 kept their ionisation energies and adiabatic affinity within 0.05 eV (about 0.5% of an ionisation energy), and in 1 a value changed by over 0.2 eV or only one search found the ion. Of 57 with a transition metal, 54 kept their ionisation energies and adiabatic affinity within 0.05 eV (about 0.5% of an ionisation energy), and in none a value changed by over 0.2 eV or only one search found the ion.", "check_in_a_second_code": "Psi4 1.11 repeated ωB97M-V's single points for 56 small molecules drawn at random, from its own first guess and with no search for the electronic state. Of 99 adiabatic ionisation energies and affinities, 88 agree within 0.02 eV (about 0.2% of an ionisation energy, or 1% of an affinity), and 9 differ by over 0.1 eV. In 8 of those Psi4's total energies are the higher, as they would be if it stopped in a higher state. The median difference is 0.3 meV. ", "doubts": ["Some of these results are doubtful; see the notes after them."], "ionisation": {"vertical_ionisation_energy": {"eV": {"ωB97M-V": 8.88, "PBE0-D3(BJ)": 8.82, "r²SCAN-D4": 8.75, "B2GP-PLYP-D3(BJ)": 9.05, "CCSD(T)": 8.69}, "agreement": "They agree on its sign, and span 0.36 eV (4% of ωB97M-V's).", "of_which_eV": {"spin–orbit": 0.02}}, "adiabatic_ionisation_energy": {"eV": {"ωB97M-V": 8.48, "PBE0-D3(BJ)": 8.45, "r²SCAN-D4": 8.38, "B2GP-PLYP-D3(BJ)": 8.21, "CCSD(T)": 8.33}, "agreement": "They agree on its sign, and span 0.27 eV (3% of ωB97M-V's).", "of_which_eV": {"zero-point": 0.01, "spin–orbit": -0.02}}, "the_ion's_relaxation_from_the_neutral's_structure_in_ωB97M-V_eV": -0.37, "the_orbital_that_is_emptied_in_ωB97M-V": {"percent_on": {"S 3p": 48, "Re 5d": 31, "Re 6s": 16, "beyond the free atoms' filled and partly filled shells": 5}, "rms_radius_Å": 1.9, "without_that_electron_it_is_a": "triplet"}}, "attachment": {"vertical_electron_affinity": {"eV": {"ωB97M-V": 2.71, "PBE0-D3(BJ)": 2.43, "r²SCAN-D4": 2.34, "B2GP-PLYP-D3(BJ)": 2.55, "CCSD(T)": 2.53}, "agreement": "They agree on its sign, and span 0.37 eV (14% of ωB97M-V's).", "of_which_eV": {"spin–orbit": 0.11}}, "adiabatic_electron_affinity": {"eV": {"ωB97M-V": 2.79, "PBE0-D3(BJ)": 2.46, "r²SCAN-D4": 2.31, "B2GP-PLYP-D3(BJ)": 2.57, "CCSD(T)": 2.6}, "agreement": "They agree on its sign, and span 0.48 eV (17% of ωB97M-V's).", "of_which_eV": {"zero-point": 0.01, "spin–orbit": 0.08}}, "anion's_vertical_detachment_energy": {"eV": {"ωB97M-V": 2.92, "PBE0-D3(BJ)": 2.57, "r²SCAN-D4": 2.43, "B2GP-PLYP-D3(BJ)": 2.74, "CCSD(T)": 2.68}, "agreement": "They agree on its sign, and span 0.49 eV (17% of ωB97M-V's).", "of_which_eV": {"spin–orbit": 0.11}}, "the_ion's_relaxation_from_the_neutral's_structure_in_ωB97M-V_eV": -0.1, "the_extra_electron's_orbital_in_the_relaxed_anion_in_ωB97M-V": {"percent_on": {"Re 6s": 45, "Re 5d": 45, "S 3p": 8}, "rms_radius_Å": 1.7, "without_that_electron_it_is_a": "quartet"}}, "breaking": {"a_threshold_is": "The least energy that an electron has to bring, for two parts at rest in their lowest forms. An ion can appear later than that, since no barrier or rate of breaking is calculated, and attachment happens only at the molecule's resonances, which aren't calculated either. A negative threshold means that the step gives out energy. To break a bond into neutrals or an ion pair, an electron usually has to excite the molecule first, which can take several eV more than the energy given. Only the breaks that are listed were calculated, and another, such as one within a ligand or the loss of H2 or HX, may need less.", "breaks": [{"parts": [{"species": "ReS", "name": "rhenium monosulfide", "spins": {"ReS": "sextet", "ReS⁺": "quintet", "ReS⁻": "quintet"}, "in_ωB97M-V_eV": {"adiabatic ionisation energy": 7.98, "adiabatic electron affinity": 2.29}}, {"species": "S", "name": "sulfur atom", "spins": {"S": "triplet", "S⁺": "quartet", "S⁻": "doublet"}, "in_ωB97M-V_eV": {"adiabatic ionisation energy": 10.38, "adiabatic electron affinity": 2.13}}], "thresholds": [{"bond dissociation energy at 0 K": "ReS2 → ReS + S", "eV": {"ωB97M-V": 4.99, "PBE0-D3(BJ)": 5.03, "r²SCAN-D4": 5.28, "B2GP-PLYP-D3(BJ)": 5.3, "CCSD(T)": 5.07}, "agreement": "They agree on its sign, and span 0.31 eV (6% of ωB97M-V's).", "of_which_eV": {"zero-point": -0.05, "spin–orbit": 0.05}}, {"dissociative ionisation": "e⁻ + ReS2 → ReS⁺ + S + 2 e⁻", "eV": {"ωB97M-V": 12.97, "PBE0-D3(BJ)": 13.05, "r²SCAN-D4": 13.34, "B2GP-PLYP-D3(BJ)": 13.4, "CCSD(T)": 13.01}, "agreement": "They agree on its sign, and span 0.43 eV (3% of ωB97M-V's).", "of_which_eV": {"zero-point": -0.05, "spin–orbit": 0.02}, "dissociation_energy_of_ReS2⁺_into_these_in_ωB97M-V_eV": 4.49}, {"dissociative ionisation": "e⁻ + ReS2 → ReS + S⁺ + 2 e⁻", "eV": {"ωB97M-V": 15.38, "PBE0-D3(BJ)": 15.42, "r²SCAN-D4": 15.66, "B2GP-PLYP-D3(BJ)": 15.57, "CCSD(T)": 15.32}, "agreement": "They agree on its sign, and span 0.34 eV (2% of ωB97M-V's).", "of_which_eV": {"zero-point": -0.05, "spin–orbit": 0.05}, "dissociation_energy_of_ReS2⁺_into_these_in_ωB97M-V_eV": 6.9}, {"dissociative attachment": "e⁻ + ReS2 → ReS⁻ + S", "eV": {"ωB97M-V": 2.7, "PBE0-D3(BJ)": 3.12, "r²SCAN-D4": 3.49, "B2GP-PLYP-D3(BJ)": 3.24, "CCSD(T)": 2.92}, "agreement": "They agree on its sign, and span 0.79 eV (29% of ωB97M-V's).", "of_which_eV": {"zero-point": -0.05, "spin–orbit": -0.22}, "dissociation_energy_of_ReS2⁻_into_these_in_ωB97M-V_eV": 5.5}, {"dissociative attachment": "e⁻ + ReS2 → ReS + S⁻", "eV": {"ωB97M-V": 2.87, "PBE0-D3(BJ)": 2.96, "r²SCAN-D4": 3.15, "B2GP-PLYP-D3(BJ)": 3.3, "CCSD(T)": 3.05}, "agreement": "They agree on its sign, and span 0.43 eV (15% of ωB97M-V's).", "of_which_eV": {"zero-point": -0.05, "spin–orbit": 0.03}, "dissociation_energy_of_ReS2⁻_into_these_in_ωB97M-V_eV": 5.66}, {"ion pair": "e⁻ + ReS2 → ReS⁺ + S⁻ + e⁻", "eV": {"ωB97M-V": 10.84, "PBE0-D3(BJ)": 10.98, "r²SCAN-D4": 11.21, "B2GP-PLYP-D3(BJ)": 11.4, "CCSD(T)": 10.98}, "agreement": "They agree on its sign, and span 0.56 eV (5% of ωB97M-V's).", "of_which_eV": {"zero-point": -0.05, "spin–orbit": 0.0}}]}], "notes": ["In ωB97M-V the lowest dissociative ionisation here is e⁻ + ReS2 → ReS⁺ + S + 2 e⁻, at 12.97 eV. It's the lowest in the other methods too.", "In ωB97M-V the lowest dissociative attachment here is e⁻ + ReS2 → ReS⁻ + S, at 2.70 eV. Another is lower in PBE0-D3(BJ) and r²SCAN-D4."]}, "structures": [{"species": "ReS2", "spin": "quartet", "⟨S²⟩_in_ωB97M-V": 3.78, "spins_relaxed": ["doublet", "quartet"], "electronic_energies_of_other_low_spins_over_this_one_eV": {"doublet": {"ωB97M-V": 0.33, "PBE0-D3(BJ)": 0.42, "r²SCAN-D4": 0.33, "B2GP-PLYP-D3(BJ)": 0.28, "note": "This is a mixture of spins (⟨S²⟩ is 1.43 in ωB97M-V), so the pure doublet's gap may differ much."}}, "starts_relaxed": {"by the learned potential": 18, "by DFT": 10}, "in_ωB97X-D3(BJ)": {"parts": [{"part": "Re", "count": 1, "Hirshfeld_charge_e": 0.35, "Hirshfeld_spin": 2.81}, {"part": "S", "count": 2, "distances_Å": {"Re–S": 2.087}, "Hirshfeld_charge_e": -0.17, "Hirshfeld_spin": 0.1}], "angles_degrees": {"S–Re–S": [129]}, "zero_point_energy_eV": 0.079, "harmonic_wavenumbers_cm⁻¹": "126 576 580", "atoms_Å": "Re 0.000 0.000 0.000; S -0.494 -2.026 0.077; S 1.610 0.987 0.888"}}, {"species": "ReS2⁺", "spin": "triplet", "⟨S²⟩_in_ωB97M-V": 2.02, "spins_relaxed": ["singlet", "triplet", "quintet"], "electronic_energies_of_other_low_spins_over_this_one_eV": {"singlet": {"ωB97M-V": 0.09, "PBE0-D3(BJ)": 0.18, "r²SCAN-D4": 0.11, "B2GP-PLYP-D3(BJ)": -0.1, "note": "This is a mixture of spins (⟨S²⟩ is 0.68 in ωB97M-V), so the pure singlet's gap may differ much."}}, "starts_relaxed": {"by the learned potential": 54, "by DFT": 16}, "in_ωB97X-D3(BJ)": {"parts": [{"part": "Re", "count": 1, "Hirshfeld_charge_e": 0.71, "Hirshfeld_spin": 1.85}, {"part": "S", "count": 2, "distances_Å": {"Re–S": 2.039}, "Hirshfeld_charge_e": 0.14, "Hirshfeld_spin": 0.08}], "angles_degrees": {"S–Re–S": [110]}, "zero_point_energy_eV": 0.089, "harmonic_wavenumbers_cm⁻¹": "202 606 635", "atoms_Å": "Re 0.000 0.000 0.000; S -0.230 -2.015 0.210; S 1.708 0.616 0.928"}}, {"species": "ReS2⁻", "spin": "triplet", "⟨S²⟩_in_ωB97M-V": 2.04, "spins_relaxed": ["singlet", "triplet", "quintet"], "electronic_energies_of_other_low_spins_over_this_one_eV": {"singlet": {"ωB97M-V": 0.37, "PBE0-D3(BJ)": 0.28, "r²SCAN-D4": 0.03, "B2GP-PLYP-D3(BJ)": 0.28, "note": "This is a mixture of spins (⟨S²⟩ is 1.00 in ωB97M-V), so the pure singlet's gap may differ much. It's probably about twice as large."}}, "starts_relaxed": {"by the learned potential": 54, "by DFT": 21}, "in_ωB97X-D3(BJ)": {"parts": [{"part": "Re", "count": 1, "Hirshfeld_charge_e": -0.11, "Hirshfeld_spin": 2.05}, {"part": "S", "count": 2, "distances_Å": {"Re–S": 2.124}, "Hirshfeld_charge_e": -0.44, "Hirshfeld_spin": -0.03}], "angles_degrees": {"S–Re–S": [145]}, "zero_point_energy_eV": 0.071, "harmonic_wavenumbers_cm⁻¹": "79 525 534", "atoms_Å": "Re 0.000 0.000 0.000; S -0.747 -1.986 -0.089; S 1.528 1.252 0.781"}}], "notes_on_the_results": {"doubts": ["CCSD(T) is unsure, since its triples move it by 0.66 eV for e⁻ + ReS2 → ReS + S⁺ + 2 e⁻ (and over 0.6 eV for 2 more thresholds).", "The methods disagree on the spin of ReS2⁺: the singlet is lower in B2GP-PLYP-D3(BJ), by up to 0.10 eV. The relaxed ReS2⁺ is taken as the triplet in every method.", "In the reference determinant of B2GP-PLYP-D3(BJ), ReS2⁺ is a mixture of spins (⟨S²⟩ is 2.22, against 2.00 for a pure triplet), which makes B2GP-PLYP-D3(BJ) less sure.", "The quartet of ReS lies too close to its sextet to be sure of its spin.", "In the reference determinant of B2GP-PLYP-D3(BJ), ReS⁺ is a mixture of spins (⟨S²⟩ is 6.52, against 6.00 for a pure quintet), which makes B2GP-PLYP-D3(BJ) less sure.", "In the reference determinant of CCSD(T), ReS2⁺ at the neutral's structure is a mixture of spins (⟨S²⟩ is 2.33, against 2.00 for a pure triplet), which makes CCSD(T) and B2GP-PLYP-D3(BJ) less sure."]}, "run_times": ["search over shapes, conformers and spins, with the learned potential OrbMol-v2, 2 runs (2 to 3 atoms): 12 to 13 s each on 4 vCPUs (AMD EPYC).", "ωB97X-D3(BJ) relaxations of a neutral species, with its vibrations, and its single points in four functionals and with spin–orbit coupling, and its ions at that structure, its Hartree–Fock orbitals and its dipole in small fields, in PySCF, 3 runs (1 to 3 atoms): 23 to 888 s each on 4 vCPUs (AMD EPYC).", "CCSD(T) in a quadruple-zeta basis, in PySCF, 9 runs (2 to 3 atoms): 77 to 463 s each on 8 vCPUs (AMD EPYC).", "search over the ions' shapes, conformers and spins, with the learned potential OrbMol-v2 (3 atoms): 30 s on 4 vCPUs (AMD EPYC).", "ωB97X-D3(BJ) relaxations of a cation, with its vibrations, and its single points in four functionals and with spin–orbit coupling, in PySCF, 3 runs (1 to 3 atoms): 10 to 653 s each on 4 vCPUs (AMD EPYC).", "ωB97X-D3(BJ) relaxations of an anion, with its vibrations, and its single points in four functionals and with spin–orbit coupling, in PySCF, 3 runs (1 to 3 atoms): 16 to 505 s each on 4 vCPUs (AMD EPYC).", "CCSD(T) in a quadruple-zeta basis, in PySCF, 3 runs (1 atoms): 6 to 7 s each on 4 vCPUs (AMD EPYC)."]}